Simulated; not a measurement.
{"formula": "ZnP2", "space_group": "P2_1/c", "property": "Bader charges", "method": {"name": "r²SCAN, with Bader's analysis of the density", "program": "our DFT code", "known_error": "In our tests on over 100 crystals, our DFT code's and VASP's mean charges of an element differed by 0.01 e in the median, and by about 0.3 e at most, in perchlorates, where our DFT code's match a calculation with all the electrons."}, "notes": ["A Bader charge is not an oxidation state: in a salt it's usually smaller, and in an alloy it also counts how the atoms share the space.", "Our own script averages the atoms' charges, and gives any maximum of the density on a bond between two like atoms of a non-metal or metalloid to those atoms."], "values": {"mean_charges_e": {"Zn": 0.66, "P": -0.33}, "mean_basin_volumes_Å3": {"Zn": 15.0, "P": 21.9}}, "structure": {"cell": {"a": 8.811, "b": 7.264, "c": 7.534, "beta": 102.35}, "sites": [["Zn", "4e", 0.082, 0.2472, 0.3945], ["Zn", "4e", 0.3923, 0.5962, 0.2244], ["P", "4e", 0.0766, 0.7439, 0.8949], ["P", "4e", 0.2351, 0.5191, 0.4401], ["P", "4e", 0.242, 0.5157, 0.9283], ["P", "4e", 0.3756, 0.573, 0.7166]], "relaxed_in": "r²SCAN", "starting_structure": "a calculated one from the Materials Project"}, "ground_state": {"method": "r²SCAN", "program": "our DFT code", "energy_above_hull_meV_per_atom": 0, "magnetic_order": "none"}, "notes_on_the_results": {"notes": ["The remaining notes are on the crystal's structure and ground state.", "At its size, the gap in r²SCAN is typically 20 to 40% too narrow, by our tests, and can be under half the real one."]}, "run_times": {"this_property": ["Our DFT code, r²SCAN single point with Bader charges (24 atoms, 90 k-points): 17 s on 16 vCPUs (AMD EPYC)."]}}